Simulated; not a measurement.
{"formula": "Ba2ScNpO6", "space_group": "C2/m", "property": "effective masses", "method": {"name": "r²SCAN without spin–orbit coupling or phonons, as the bare bands' conductivity masses, averaged over each edge's carriers at 300 K", "program": "The DFT code and BoltzTraP2 26.3.1"}, "notes": ["A carrier's mass is the harmonic mean over directions.", "The distance to the next band is the least at one k-point, among the states within 0.1 eV of the edge.", "A density-of-states mass is that of one band with both spins which would hold as many carriers.", "The moments are held in their order, which a real crystal may have lost at 300 K. Another order, even of nearly the same energy, can halve or double a heavy mass.", "In reality an actinide's 5f bands are much changed by spin–orbit coupling and by correlation, which are left out, so the figures for any edge that is made of them are only a rough guide.", "Coordinates of k are in the reciprocal axes of the conventional cell.", "The remaining notes are on the crystal's structure and ground state.", "A partly filled 5f shell has several states in r²SCAN, and a calculation can end in one that is up to 0.1 eV per atom above the lowest, with another gap and another ranking of the magnetic orders. An order of the 5f electrons can distort a crystal far more here than it really does: in our tests it strained a cubic one by 3.5%.", "The ground state's moments on neptunium are the spins alone, without the orbital moments that spin–orbit coupling brings. The real moments on neptunium, and their order, may be quite different, or they may vanish.", "r²SCAN puts the filled 5f levels of neptunium too high and the empty ones too low, so the real gap may be much wider than r²SCAN's, as it was by 1.5 to 2 eV in our tests of three dioxides.", "r²SCAN can choose the wrong magnetic order, or give one to a crystal that really has none."], "caution": "Some of these results are doubtful; see the notes after them.", "structure": {"cell": {"a": 10.355, "b": 5.979, "c": 6.027, "beta": 125.21}, "sites": [["Ba", "4i", 0.2512, 0, 0.7531], ["Sc", "2a", 0, 0, 0], ["Np", "2d", 0, 0.5, 0.5], ["O", "4i", 0.2489, 0, 0.2856], ["O", "8j", 0.0204, 0.2494, 0.7726]], "relaxed_in": "r²SCAN", "starting_structure": "a calculated one from the Alexandria database"}, "values": {"electron_mass_mₑ": 3.5, "electron_masses_by_direction_mₑ": {"at 7° from a": 2.8, "along b": 4.0, "at 7° from the normal to the ab plane": 4.1}, "electron_density_of_states_mass_mₑ": 2.2, "effective_density_of_conduction_states_at_300_K_per_cm3": 8.5e+19, "conduction_bottom_at": "zone-boundary point k = (0, 0, 0.5)", "distance_to_the_next_conduction_band_of_its_spin_eV": 0.02, "distance_to_the_conduction_bottom_of_the_other_spin_eV": 0.48, "hole_mass_mₑ": 4.4, "hole_masses_by_direction_mₑ": {"at 19° from a": 2.9, "along b": 4.5, "at 19° from the normal to the ab plane": 8.3}, "hole_density_of_states_mass_mₑ": 2.8, "effective_density_of_valence_states_at_300_K_per_cm3": 1.2e+20, "valence_top_at": "zone-boundary point k = (0, 0, 0.5)", "distance_to_the_next_valence_band_of_its_spin_eV": 0.66, "distance_to_the_valence_top_of_the_other_spin_eV": 2.07}, "ground_state": {"method": "r²SCAN", "program": "dft", "energy_above_hull_meV_per_atom": 0, "magnetic_order": "ferromagnetic", "kind_of_order_is_decided_in_this_method": false}, "notes_on_the_results": {"notes": ["The gap of these bands, 0.83 eV, is well under HSE06's, 2.77, so their edges may be other states than the real ones, or have other shapes.", "The remaining notes are on the crystal's structure and ground state.", "The crystal's relaxation began in space group I4/m with 10 atoms in the primitive cell, and didn't keep that symmetry.", "The magnetic order is undecided, since the lowest states are too close to rank with confidence.", "The gap depends on the order: in r²SCAN and on the same k-points, another state, with opposed spins and no net moment, has a gap that is 0.17 eV wider."], "on_the_method": {"known_error": "We have no test on magnets or on bands as narrow as its electrons' and holes', whose masses depend strongly on the functional, and whose real carriers often hop as small polarons."}}, "run_times": {"this_property": ["r²SCAN single point with band energies, 5 runs (10 atoms, 294 k-points, spin-polarised): from 36 s (bands at 7 k-points) to 71 s (bands at 320 k-points) on 16 vCPUs (Intel Xeon), summing to 4.5 min.", "BoltzTraP2, band interpolation and Boltzmann transport (10 atoms, 6 bands, 439 irreducible k-points): 11 s on 4 vCPUs (AMD EPYC).", "Together these used 72 vCPU-minutes."]}}